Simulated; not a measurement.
{"formula": "ZnO", "space_group": "R3m", "property": "piezoelectric response", "method": {"name": "r²SCAN, from the Berry phases and stresses of strained cells, the Born charges and the vibrations at Γ, at 0 K", "program": "dft", "known_error": "In our tests of r²SCAN on three crystals like wurtzite, d₃₃ was 2 to 20% from the measured one, and a soft crystal's coefficients, or those whose electrons' and atoms' parts largely cancel, can be much further off."}, "notes": ["The coefficients are the independent ones of one domain, in Voigt's notation, with x along a and y in the plane of a and b. e is for a held strain, and d for a free crystal. Both change sign in the inverted crystal.", "The remaining notes are on the crystal's structure and ground state.", "The gap of an oxide of Zn, Cd, In or tetravalent Sn in r²SCAN is often half the real one."], "structure": {"cell": {"a": 3.226, "c": 31.421}, "sites": [["Zn", "3a", 0, 0, 0], ["Zn", "3a", 0, 0, 0.1666], ["Zn", "3a", 0, 0, 0.4167], ["Zn", "3a", 0, 0, 0.5832], ["O", "3a", 0, 0, 0.0629], ["O", "3a", 0, 0, 0.2294], ["O", "3a", 0, 0, 0.4795], ["O", "3a", 0, 0, 0.6461]], "relaxed_in": "r²SCAN", "starting_structure": "a calculated one from the Open Quantum Materials Database"}, "values": {"largest_longitudinal_e_C_per_m2": 1.12, "largest_longitudinal_d_pC_per_N": 9.2, "largest_shear_d_pC_per_N": 14.6, "size_of_hydrostatic_d_pC_per_N": 0.0, "largest_longitudinal_g_mV_m_per_N": 93.0, "largest_thickness_coupling_k2_percent": 6.1, "largest_shear_thickness_coupling_k2_percent": 12.9, "largest_clamped_film_e31f_C_per_m2": 1.1, "largest_harvesting_figure_GPa": 13.6, "e_C_per_m2": {"e15": -0.5, "e22": -0.36, "e31": -0.57, "e33": 1.12}, "d_pC_per_N": {"d15": -12.1, "d22": -2.6, "d31": -4.6, "d33": 9.2}, "elastic_constants_GPa": {"C11": 213, "C12": 129, "C13": 110, "C33": 231, "C44": 36.3, "C14": -11.6}}, "ground_state": {"method": "r²SCAN", "program": "dft", "energy_above_hull_meV_per_atom": 0, "magnetic_order": "none"}, "notes_on_the_results": {"notes": ["The longitudinal e is largest in size along c, at +1.12 C/m². Of that, −0.75 comes from the electrons with the atoms held, and +1.87 from the atoms' shifts, which follow the vibration at 384 cm⁻¹ (80% O and 20% Zn, by kinetic energy).", "A plate's most nearly longitudinal thickness vibration has a coupling k² of up to 6.1%, with the plate's normal along c. Along it, the static permittivity with the cell held is 9.4, and the stiffness against stretching is 231 GPa. A shear thickness vibration's k² is up to 12.9%, with the normal along (x, y, z) = (0.00, 0.57, 0.82). Its motion is along (x, y, z) = (0.00, 0.85, −0.53), with an e of 0.84 C/m² in size and a stiffness at zero field of 57.6 GPa. The static permittivity along that normal is 9.3.", "In a film that its substrate holds in the plane, the transverse coefficient e₃₁,f, which is the charge on its faces for a stretch in the plane, is up to 1.10 C/m² in size, with the film's normal along c. With that normal, e₃₁,f is −1.10 C/m² for any stretch in the plane. Of the −1.10, +0.73 comes from the electrons with the atoms held, and −1.83 from the atoms' shifts, which follow the vibration at 384 cm⁻¹ (80% O and 20% Zn, by kinetic energy). The harvesting figure e₃₁,f²/ε is up to 13.6 GPa, with the normal along any direction 1° from c, where the film's relative permittivity is 10.0.", "In size, the largest longitudinal d is 9.2 pC/N, along c. The largest voltage coefficient g of a plate with electrodes on its faces, which is d over the free crystal's permittivity, both along its normal, is 93.0 mV m/N, along c. The largest shear coefficient of any cut is 14.6 pC/N in size, with the field along (x, y, z) = (0.00, 0.53, 0.85), and the shear in a plane that contains the field. The hydrostatic coefficient, which is the polarisation that an equal pressure on all sides gives, is 0.0 pC/N in size. For a field along the polar axis, in whichever sense gives the larger result, the least of the three principal strain coefficients is −4.6 pC/N."]}, "run_times": {"this_property": ["r²SCAN DFPT Γ-point phonons, permittivity and Born charges with their ground state (8 atoms, 256 k-points, 1,024-point k-mesh for the density and further k-points of its own for the field's response): 52 s on 16 vCPUs (AMD EPYC).", "r²SCAN single point with Berry-phase polarisation (8 atoms, 10×10×10 k-mesh): 19 s on 4 vCPUs (Intel Xeon).", "r²SCAN single point with Berry-phase polarisation, 4 runs (8 atoms, 10×10×10 k-mesh): 7 to 14 s each on 16 vCPUs, summing to 39 s.", "Together these used 26 vCPU-minutes."]}}